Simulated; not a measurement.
{"formula": "Rb2Ag2NpSe4", "space_group": "C2/m", "property": "electric field gradients and quadrupole couplings", "method": {"name": "r²SCAN+rVV10", "program": "dft", "known_error": "In our tests on 74 crystals, none a known magnet or with a U, 83 quadrupole couplings lay typically 10% from the measured ones, but small ones can be far off, and in four salts with nearly degenerate d orbitals Fe's Mössbauer splittings were mostly 1.6 to 3 times too large."}, "notes": ["The gradients are for atoms at rest. Vzz is the tensor's principal value of largest size. A coupling is the size of eQVzz/h, for the isotope's tabulated quadrupole moment Q (Stone, IAEA, INDC(NDS)-0833, 2021). A site's number counts its element's sites in the structure's order.", "Spin–orbit coupling is left out, which can move the gradients at and beside Np. In our tests it moved some heavy elements' by next to nothing, and Bi's in Bi₂Se₃ by over half.", "The gradients are those of the magnetic state, whose order, uneven filling of the orbitals or slight distortion can give a site a gradient or an asymmetry that the structure's symmetry forbids. Where it makes a site's atoms differ, the largest is given. An NQR line leaves out the hyperfine field of that order, which would split it.", "The remaining notes are on the crystal's structure and ground state.", "A partly filled 5f shell has several states in r²SCAN, and a calculation can end in one that is up to 0.1 eV per atom above the lowest, with another gap and another ranking of the magnetic orders.", "The ground state's moments on neptunium are the spins alone, without the orbital moments that spin–orbit coupling brings. The real moments on neptunium, and their order, may be quite different, or they may vanish.", "r²SCAN puts the filled 5f levels of neptunium too high and the empty ones too low, so the real gap may be much wider than r²SCAN's.", "r²SCAN+rVV10 can choose the wrong magnetic order, or give one to a crystal that really has none."], "caution": "Some of these results are doubtful; see the notes after them.", "values": {"sites": {"Rb": {"Vzz_1e21_V_per_m2": -2.23, "asymmetry": 0.07, "Vzz_axis": "at 57° to its shortest bond (to Se)", "isotope": "87Rb", "quadrupole_coupling_size_MHz": 7.2, "highest_NQR_line_MHz": 3.6}, "Ag": {"Vzz_1e21_V_per_m2": -1.11, "asymmetry": 0.8}, "Np": {"Vzz_1e21_V_per_m2": null}, "Se1": {"Vzz_1e21_V_per_m2": 9.22, "asymmetry": 0.85}, "Se2": {"Vzz_1e21_V_per_m2": 7.68, "asymmetry": 0.38}}}, "structure": {"cell": {"a": 15.424, "b": 4.244, "c": 8.103, "beta": 109.83}, "sites": [["Rb", "4i", 0.1344, 0, 0.5702], ["Ag", "4i", 0.3176, 0, 0.0171], ["Np", "2a", 0, 0, 0], ["Se", "4i", 0.1919, 0, 0.192], ["Se", "4i", 0.4888, 0, 0.2341]], "relaxed_in": "r²SCAN+rVV10", "starting_structure": "a calculated one from the Alexandria database"}, "ground_state": {"method": "r²SCAN+rVV10", "program": "dft", "energy_above_hull_meV_per_atom": 0, "magnetic_order": "antiferromagnetic"}, "notes_on_the_results": {"notes": ["In 10²¹ V/m², Vzz comes out as +12.0 (asymmetry 0.38) at Np. That isn't given as a value, since the f shell may be partly filled, and this calculation can't be relied on for which of its orbitals are filled.", "Where the asymmetry is near 1, Vzz's sign and axis say little."]}, "run_times": {"this_property": ["r²SCAN+rVV10 single point with electric field gradients (18 atoms, 80 k-points, spin-polarised): 11 min on 16 vCPUs (Intel Xeon)."]}}